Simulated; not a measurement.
{"formula": "CuRhIrS4", "space_group": "Imma", "property": "relaxed structure and formation energy", "method": {"name": "r²SCAN", "program": "dft", "known_error": "On compounds other than oxides and halides in our tests, it missed measured formation enthalpies by 0.06 eV per atom and volumes by 1.6% on average. Its competing phases and elements may have used any of our builds. Put on one zero, their energies agreed within 0.13 meV per atom in nine of ten, but about one magnetic run in fifty ended in another state."}, "notes": ["A learned potential took the relaxation's first steps, and DFT finished it. No distortion of lower symmetry was looked for, except any that an order of spins or orbitals brings, so the crystal may be unstable against one.", "The values with spin–orbit coupling rest on a further run, with no atom moved. All the others leave it out.", "The hull is built from a list of measured and predicted phases of these elements, in the same method. Most of those were relaxed by a learned potential and then loosely by DFT, which in a few left the potential's cell as it was.", "In our tests the cohesive energies of 22 transition metals missed by 0.4 eV per atom on average, and a compound carries its elements' errors in proportion.", "The states at the Fermi level are averaged over about 0.1 eV.", "A label such as S1 counts that element's sites, in the structure's order.", "The formation energy is relative to fcc Cu, fcc Rh, fcc Ir and orthorhombic S₈.", "Our list of phases has no other structure of this formula, so none was compared."], "structure": {"cell": {"a": 6.88, "b": 7.026, "c": 9.815}, "sites": [["Cu", "4e", 0, 0.25, 0.6281], ["Rh", "4c", 0.25, 0.25, 0.25], ["Ir", "4a", 0, 0, 0], ["S", "8h", 0, 0.0176, 0.2404], ["S", "8i", 0.2302, 0.25, 0.0083]], "relaxed_in": "r²SCAN", "before_relaxation": {"source": "a calculated one from the Alexandria database", "space_group": "Imma", "cell": {"a": 6.937, "b": 7.08, "c": 9.891}, "sites": [["Cu", "4e", 0, 0.25, 0.6285], ["Rh", "4c", 0.25, 0.25, 0.25], ["Ir", "4a", 0, 0, 0], ["S", "8h", 0, 0.0187, 0.2397], ["S", "8i", 0.2289, 0.25, 0.0086]]}}, "values": {"formation_energy_eV_per_atom": -0.541, "energy_above_hull_meV_per_atom": 0, "cohesive_energy_eV_per_atom": 4.58, "band_gap_eV": 0.0, "states_at_fermi_level_per_eV_per_atom": 0.57, "unenhanced_sommerfeld_coefficient_mJ_per_K2_per_mol_of_atoms": 1.34, "density_g_per_cm3": 6.82, "volume_Å3_per_atom": 16.94, "magnetic_order": "none", "formation_energy_with_spin_orbit_eV_per_atom": -0.545, "band_gap_with_spin_orbit_eV": 0.0, "states_at_fermi_level_with_spin_orbit_per_eV_per_atom": 0.53, "dimensions_of_bonding": 3, "is_polar": false, "nearest_neighbours_Å": {"Cu–S": 2.28, "Ir–S": 2.36, "Rh–S": 2.37}, "neighbours": {"Cu": "4 S (2 at 2.28 and 2 at 2.29 Å) [CuS₄ tetrahedron]", "Rh": "6 S (4 at 2.37 and 2 at 2.38 Å) [RhS₆ octahedron, angles 85 to 95°]", "Ir": "6 S (2 at 2.36 and 4 at 2.37 Å) [IrS₆ octahedron, angles 84 to 96°]", "S1": "1 Cu at 2.28 Å, 1 Ir at 2.36 Å and 2 Rh at 2.37 Å", "S2": "1 Cu at 2.29 Å, 2 Ir at 2.37 Å and 1 Rh at 2.38 Å"}, "shortest_distances_of_other_pairs_Å": {"Rh–Rh": 3.44, "Rh–Ir": 3.47, "Ir–Ir": 3.51}, "lowest_mixture_of_other_formulas": [{"formula": "CuIr2S4", "space_group": "Fd-3m", "share_of_atoms": 0.5, "formation_energy_eV_per_atom": -0.495, "structure_is_from": "the Materials Project"}, {"formula": "CuRh2S4", "space_group": "Fd-3m", "share_of_atoms": 0.5, "formation_energy_eV_per_atom": -0.576, "structure_is_from": "the Materials Project"}], "energy_above_that_mixture_meV_per_atom": -5}, "notes_on_the_results": {"notes": ["Through its 4 S, Cu shares corners with 6 Rh and 6 Ir. Through its 6 S, Rh shares edges with 2 Rh and 4 Ir, and corners with 6 Cu. Through its 6 S, Ir shares edges with 4 Rh and 2 Ir, and corners with 6 Cu.", "The relaxed crystal is itself among the listed phases, one from Alexandria.", "No lower state came from starting with parallel or opposed spins."]}, "run_times": {"relaxation_and_ground_state": ["The learned potential PET-MAD, first guess at the structure, which DFT may not use (14 atoms): 11 s on 4 vCPUs (Intel Xeon).", "r²SCAN single point, 8 runs (14 atoms): from 11 s (5×5×5 k-mesh, light settings) to 19 s (5×5×5 k-mesh, spin-polarised, light settings) on 4 vCPUs (AMD EPYC), summing to 2.0 min.", "r²SCAN single point, 6 runs: from 9 s (14 atoms, 5×5×5 k-mesh, spin-polarised, light settings) to 29 s (28 atoms, 96 k-points, spin-polarised, light settings) on 16 vCPUs (AMD EPYC), summing to 1.9 min.", "r²SCAN relaxation (14 atoms, 180 k-points, 5 steps): 12 s on 16 vCPUs (AMD EPYC).", "r²SCAN single point with band energies (14 atoms, 192 k-points, bands at 176 k-points): 23 s on 16 vCPUs (AMD EPYC).", "r²SCAN single point with density of states (14 atoms, 75 k-points, 600-point k-mesh for the density of states): 10 s on 16 vCPUs (AMD EPYC).", "r²SCAN+SOC single point with density of states (14 atoms, 75 k-points, 600-point k-mesh for the density of states): 31 s on 16 vCPUs (AMD EPYC).", "Together these used 58 vCPU-minutes."]}}